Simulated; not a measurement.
{"formula": "CaMg2Bi2", "space_group": "P-3m1", "property": "surface energy and band edges", "of": {"face": "(0 0 0 1)", "termination": "Mg, with Bi at 1.00 Å beneath it as cut"}, "method": {"name": "r²SCAN+rVV10 on a slab, with HSE06 for the band edges that are marked so", "program": "dft", "known_error": "In our tests on ten faces, ionisation energies were on average 0.4 eV off in HSE06 and 0.8 in r²SCAN, and up to 1.1 and 1.7 too low (MgO), and seven faces' affinities 0.3 and 0.4 eV off on average, and up to 0.9 and 1.2; the surface energy is untested."}, "notes": ["The cut breaks 15.4 Mg–Mg (3.37 Å) and 10.3 Mg–Bi (2.97 Å) bonds per nm², for the two new faces together.", "The Mg–Mg pairs were taken for bonds by their distances alone. Here those atoms are at most weakly bonded to each other, so those pairs are better read as contacts.", "The slab is bare and stoichiometric. A learned potential (PET-OMat) chose its cut and starting positions, from which r²SCAN+rVV10 relaxed it, with its middle held. A reconstruction may have been missed.", "The remaining notes are on the crystal's structure and ground state.", "The ground state's two gaps alone don't show whether spin–orbit coupling has inverted the bands.", "Without spin–orbit coupling, the gap in r²SCAN+rVV10 of a compound of Pb, Bi or Po can be far wider than the real one, as it is in PbTe and Bi₂Te₃.", "With spin–orbit coupling a gap in r²SCAN+rVV10 is usually too narrow, unless the bands are inverted, so it needn't be nearer the real one than the gap without."], "caution": "Some of these results are doubtful; see the notes after them.", "structure": {"cell": {"a": 4.735, "c": 7.652}, "sites": [["Ca", "1a", 0, 0, 0], ["Mg", "2d", "1/3", "2/3", 0.3715], ["Bi", "2d", "1/3", "2/3", 0.7591]], "relaxed_in": "r²SCAN+rVV10", "starting_structure": "a measured one from the Crystallography Open Database", "slab": {"atoms": 15, "thickness_A": 23.0, "surface_cell": {"a": 4.74, "b": 4.74, "gamma": 120.0}}}, "values": {"surface_energy_J_per_m2": 0.65, "ionisation_energy_eV": 3.68, "electron_affinity_eV": 2.63, "ionisation_energy_hse06_eV": 3.71, "electron_affinity_hse06_eV": 2.6, "gap_at_face_eV": 1.05, "tensile_surface_stress_averaged_over_directions_N_per_m": 0.2, "outer_atoms_move_out_from_slab_middle_A": {"Mg": -0.25}}, "ground_state": {"method": "r²SCAN+rVV10", "program": "dft", "energy_above_hull_meV_per_atom": 0, "magnetic_order": "none"}, "notes_on_the_results": {"notes": ["The values leave out spin–orbit coupling, which takes the crystal's gap from 1.05 to 0.47 eV, and can move both band edges. If it inverts the bands, the real face may have states that cross the gap.", "Another cut of this face gives 0.8 J/m²."]}, "run_times": {"this_property": ["The learned potential PET-OMat, first guess at the structure, which DFT may not use (5 atoms): 7 s on 4 vCPUs (Intel Xeon).", "The learned potential PET-OMat, screening and relaxations of candidate slabs, 3 runs (at most 128 atoms): from 22 s (1 face) to 2.4 min (12 faces) on 16 vCPUs (Intel Xeon), summing to 3.4 min.", "r²SCAN+rVV10 relaxation in a fixed cell, 7 runs (cell with vacuum): from 9 s (15 atoms, 16 k-points, 2 steps) to 49 s (60 atoms, 9 k-points, 5 steps) on 16 vCPUs, summing to 2.9 min.", "r²SCAN+rVV10 relaxation in a fixed cell (10 atoms, 16 k-points, cell with vacuum, 4 steps): 12 s on 4 vCPUs (AMD EPYC).", "r²SCAN+rVV10 single point, 7 runs (cell with vacuum): from 10 s (20 atoms, 15 k-points) to 45 s (60 atoms, 12 k-points) on 16 vCPUs (AMD EPYC), summing to 2.8 min.", "r²SCAN+rVV10 single point, 9 runs: from 5 s (5 atoms, 100 k-points) to 25 s (20 atoms, 8 k-points, cell with vacuum) on 4 vCPUs (AMD EPYC), summing to 1.9 min.", "r²SCAN+rVV10 single point with band energies, 4 runs (cell with vacuum): from 8 s (15 atoms, 25 k-points, bands at 12 k-points) to 91 s (60 atoms, 12 k-points, bands at 14 k-points) on 16 vCPUs (AMD EPYC), summing to 3.1 min.", "r²SCAN+rVV10 single point with band energies, 2 runs (5 atoms, bands at 1 k-point): 6 s (75 k-points) and 7 s (144 k-points) on 4 vCPUs (AMD EPYC).", "HSE06 single point (5 atoms, 144 k-points): 15 s on 16 vCPUs (Intel Xeon).", "HSE06 single point, 4 runs (cell with vacuum): from 30 s (10 atoms, 9 k-points) to 22 min (40 atoms, 6 k-points) on 16 vCPUs (AMD EPYC), summing to 35 min.", "Together these used 13 vCPU-hours.", "These runs were for 4 cuts of its faces together."]}}